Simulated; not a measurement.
{"formula": "LaMg2Bi2", "space_group": "P-3m1", "property": "orbital make-up of the electronic states", "method": {"name": "r²SCAN+rVV10, with Löwdin's projections of the states", "program": "our DFT code", "known_error": "In our tests on 61 crystals, our DFT code and VASP agreed within 0.05 eV on a centre and 1 point on a share nine times in ten, but another choice of orbitals often changes a share by 10 to 60% of itself, and typically moves a centre by 0.1 eV, or by 0.3 for an early metal's d and 0.7 for a metal's p."}, "notes": ["Our DFT code projects the states on free atoms' orbitals, made orthogonal by Löwdin's method, and our own script averages over energy, so counts and shares are approximate.", "A shell's centre is the mean energy of the middle 80% of its filled states, over all its element's atoms, and its marks are the means around their 10% and 90% points. Its count includes its share of the bonds, so a formally empty shell has one too.", "Energies are from the Fermi level, and states are counted down to −12 eV, or −17 for La 5d, Bi 6s and Bi 6p. A shell may have gaps between its marks, so its centre is a mean and needn't be a level. Weight in a distant band can pull a mark far out, and the centre too.", "Densities of states are of both spins, and are converged to about 5%, except beside narrow peaks and in dips. Those at the Fermi level are averaged over about 0.1 eV, so beside a steep edge they take in its tail.", "The rest of the states lies in shells that aren't named, such as most elements' outer s, or in no orbital, as between the atoms. Most metals' empty p shells aren't projected on, so their neighbours' counts and shares take in part of that weight.", "The d shell of La is wide enough to take in part of the neighbours' states, so its weight in the filled states and at the Fermi level can be too high.", "The f shell of La is empty in the free atom, so its count is mixed in from other states, and its weight in the filled states and at the Fermi level depends much on the projection.", "These states are calculated without spin–orbit coupling, which would split Bi 6p."], "values": {"filled_shells": {"La 5d": {"electrons_per_atom": 2.3, "centre_eV": -2.59, "lower_mark_eV": null, "upper_mark_eV": -0.2}, "La 4f": {"electrons_per_atom": 0.2, "centre_eV": -1.96, "lower_mark_eV": -4.2, "upper_mark_eV": -0.1}, "Bi 6s": {"electrons_per_atom": 1.7, "centre_eV": -11.85, "lower_mark_eV": -12.2, "upper_mark_eV": -10.6}, "Bi 6p": {"electrons_per_atom": 4.4, "centre_eV": -3.36, "lower_mark_eV": -5.0, "upper_mark_eV": -2.2}}, "states_at_the_fermi_level_per_eV_per_atom": 0.5, "mean_states_per_eV_per_atom_in_ranges_from_the_fermi_level": {"−1.5 to 0 eV": 0.14, "−0.3 to 0 eV": 0.38, "0 to 0.3 eV": 0.55, "0 to 1.5 eV": 2.25}, "shares_at_the_fermi_level_percent": {"La 5d": 58, "La 4f": 10, "Bi 6p": 8, "Bi 6s": 2, "the rest": 22}, "states_at_the_fermi_level_per_eV_per_atom_of_its_element": {"La 5d": 1.45, "La 4f": 0.26, "Bi 6s": 0.024, "Bi 6p": 0.1}}, "structure": {"cell": {"a": 4.779, "c": 7.701}, "sites": [["La", "1a", 0, 0, 0], ["Mg", "2d", "1/3", "2/3", 0.3634], ["Bi", "2d", "1/3", "2/3", 0.7478]], "relaxed_in": "r²SCAN+rVV10", "starting_structure": "a calculated one from the Alexandria database"}, "ground_state": {"method": "r²SCAN+rVV10", "program": "our DFT code", "energy_above_hull_meV_per_atom": 43, "magnetic_order": "none"}, "notes_on_the_results": {"notes": ["Part of La 5d lies far down, among the s bands, which pull its lower mark down to −7.8 eV, so that isn't given as a value.", "Within 1.5 eV of the Fermi level the density of states, per eV and atom and averaged over about 0.1 eV, is highest (6.84) at +1.10 eV. It stays above half of that from +0.98 to +1.33 eV. Unaveraged, it is under 0.002, as in a gap or a very light band, from about −1.34 to −0.69 eV."]}, "run_times": {"this_property": ["Our DFT code, r²SCAN+rVV10 single point with density of states (5 atoms, 405 k-points, 2,304-point k-mesh for the density of states): 12 s on 16 vCPUs (AMD EPYC)."]}}